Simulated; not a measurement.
{"formula": "KTaO3", "space_group": "Pm-3m", "property": "the electronic and static permittivities, Born charges and optical vibrations at Γ", "method": {"name": "the dielectric response, starting from the crystal as relaxed in PBE+D3", "program": "our DFT code", "run_in": "PBE+D3", "as_run": ["Our DFT code calculated the response to a field and the vibrations at Γ by perturbation theory in PBE+D3, for the relaxed crystal."], "by_quantity": ["birefringence: PBE+D3, of the electrons alone, at long wavelengths; in size", "refractive index: PBE+D3, of the electrons alone, at long wavelengths"], "in_general": "Perturbation theory gives the electronic permittivity and, except in most magnets, the Born charges. Where it can't take the ground state's functional, another stands in. Harmonic vibrations give the ions' part. Against measurements, r²SCAN's electronic permittivity was typically 5% off (HSE06's 2%), at worst 31% high or 66% low, and the top frequency 3%. Across 120 crystals, r²SCAN's static permittivity was typically 4% off below 20, and 21% above. Our DFT code gives the electrons' response and force constants. A repeat uses VASP. Our own scripts take slopes where runs give only forces or Berry phases, impose symmetry and sum rules, find the modes, and apply Gonze and Lee's formulas."}, "notes": ["Our DFT code calculated the response to a field and the vibrations at Γ by perturbation theory in PBE+D3, for the relaxed crystal."], "caution": "Some of these results are doubtful; see the notes after them.", "values": {"electronic_permittivity": 5.37, "static_permittivity": null, "refractive_index": 2.318, "birefringence": 0, "lowest_optical_vibration_at_Γ_in_cm⁻¹": 21, "highest_vibration_at_Γ_without_the_longitudinal_shift_in_cm⁻¹": 522, "highest_vibration_at_Γ_with_the_longitudinal_shift_in_cm⁻¹": 782}, "structure": {"cell": {"a": 4.004}, "sites": [["K", "1a", 0, 0, 0], ["Ta", "1b", 0.5, 0.5, 0.5], ["O", "3c", 0, 0.5, 0.5]], "relaxed_in": "PBE+D3", "starting_structure": "a measured one from the Crystallography Open Database"}, "notes_on_the_results": {"notes": ["Electronic permittivity ε∞, with the ions held: 5.37. Well below the gap and above the vibrations, the mean gives a refractive index of 2.318.", "Born charges in e, as means over directions: K +1.15, Ta +8.71, O −3.29 (principal values −6.54, −1.66 and −1.66).", "The static permittivity is too unsure to count as a result. A polar vibration, at 21 cm⁻¹, is too near zero to tell whether the crystal would distort, since for such a vibration a real frequency under 48 cm⁻¹ can't be told from an imaginary one. As calculated, the static permittivity would be 3723. The polar vibrations' mean frequency, weighted by what each adds and taken over inverse squares, is only roughly 21 cm⁻¹.", "Optical vibrations at Γ, without the longitudinal shift, in cm⁻¹: 21* (×3), 184* (×3), 260 (×3), 522* (×3). Those marked * are infrared-active. The lowest one's kinetic energy is 70% O and 27% Ta, and the highest one's 100% O. With the field that a long polar wave brings, the highest frequency in any direction is 782 cm⁻¹, and that vibration's kinetic energy is 92% O."], "on_the_method": {"caveats": ["The static permittivity is too unsure to count as a result. A polar vibration, at 21 cm⁻¹, is too near zero to tell whether the crystal would distort, since for such a vibration a real frequency under 48 cm⁻¹ can't be told from an imaginary one."]}}, "run_times": {"this_calculation": ["Our DFT code, PBE+D3 DFPT Γ-point phonons, permittivity and Born charges with their ground state (5 atoms, 256 k-points, 256-point k-mesh for the field's response in a reduced basis): 98 s on 4 vCPUs (Intel Xeon)."]}}